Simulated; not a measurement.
{"formula": "Mg2NiIr5B2", "space_group": "P4/mbm", "property": "surface energy and work function", "of": {"face": "(1 0 0)", "terminations": ["B, with Ir at 0.52 Å beneath it as cut", "Mg, with Ir at 0.34 Å beneath it as cut"]}, "method": {"name": "r²SCAN on a slab", "program": "dft", "known_error": "In our r²SCAN tests on four faces of Fe and Ni, work functions were 0.25 to 1.0 eV too low, and Fe's mean surface energy matched measurement; other magnets' are untested."}, "notes": ["The slab was started in the crystal's magnetic order, and no other was tried at the face.", "The surface stress is rough: in our test on one face of a metal, it went from 0.8 to 1.9 N/m with the mesh and the thickness.", "The moments are sizes, for each element's outermost atoms, however deep those lie. Each is within a sphere whose radius is about 0.4 of its atom's shortest bond, so a change in that bond at the face changes the value by that alone.", "The cut breaks 22.2 Mg–Ir (2.74 to 2.92 Å), 14.8 Ir–Ir (2.76 to 2.96 Å), 11.1 Mg–B (2.59 to 2.87 Å), 7.4 Ir–B (2.15 Å) and 7.4 Ni–Ir (2.55 Å) bonds per nm², for the two new faces together.", "The slab's two sides differ, so its energy and stress are their means, and any pair of numbers is in the order of the terminations.", "The slab is bare and stoichiometric. A learned potential (PET-OMat) chose its cut and starting positions, from which r²SCAN relaxed it, with its middle held. A reconstruction may have been missed, and no other thickness was tried.", "The values leave out spin–orbit coupling.", "The remaining notes are on the crystal's structure and ground state.", "r²SCAN can give a metal moments that are too large, or that the real one lacks, and can choose the wrong order."], "caution": "The crystal's structure or ground state is in some doubt; see the notes after the results.", "structure": {"cell": {"a": 9.326, "c": 2.904}, "sites": [["Mg", "4g", 0.1765, 0.6765, 0], ["Ni", "2a", 0, 0, 0], ["Ir", "2c", 0, 0.5, 0.5], ["Ir", "8j", 0.071, 0.2128, 0.5], ["B", "4g", 0.3729, 0.8729, 0]], "relaxed_in": "r²SCAN", "starting_structure": "a calculated one from the Materials Project", "slab": {"atoms": 80, "thickness_A": 18.7, "surface_cell": {"a": 2.9, "b": 18.65, "gamma": 90.0}}}, "values": {"mean_surface_energy_J_per_m2": 2.38, "work_function_eV": [5.2, 4.55], "mean_tensile_surface_stress_averaged_over_directions_N_per_m": 1.1, "outer_atoms_move_out_from_slab_middle_A": [{"B": -0.46}, {"Mg": -0.2}], "moment_within_spheres_of_topmost_atoms_μB": [{"Ni": 0.91}, {"Ni": 0.74}], "their_moment_within_spheres_in_the_crystal_μB": [{"Ni": 0.83}, {"Ni": 0.83}]}, "ground_state": {"method": "r²SCAN", "program": "dft", "energy_above_hull_meV_per_atom": 0, "magnetic_order": "antiferromagnetic", "kind_of_order_is_decided_in_this_method": false}, "notes_on_the_results": {"notes": ["The remaining notes are on the crystal's structure and ground state.", "The magnetic order is undecided, since the lowest states are too close to rank with confidence."]}, "run_times": {"this_property": ["The learned potential PET-OMat, first guess at the structure, which DFT may not use (40 atoms): 9 s on 4 vCPUs (AMD EPYC).", "The learned potential PET-OMat, screening and relaxations of candidate slabs, 3 runs (at most 96 atoms): from 44 s (1 face) to 1.8 min (3 faces) on 16 vCPUs (Intel Xeon), summing to 3.4 min.", "r²SCAN relaxation in a fixed cell, 5 runs (spin-polarised, cell with vacuum): from 3.1 min (40 atoms, 39 k-points, 5 steps) to 16 min (80 atoms, 26 k-points, 7 steps) on 16 vCPUs (Intel Xeon), summing to 49 min.", "r²SCAN single point, 8 runs (spin-polarised): from 2.7 min (40 atoms, 399 k-points) to 13 min (80 atoms, 38 k-points, cell with vacuum) on 16 vCPUs (Intel Xeon), summing to 49 min.", "Together these used 27 vCPU-hours.", "These runs were for 5 cuts of its faces together."]}}